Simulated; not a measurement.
{"formula": "Hf3Ru2Cu", "space_group": "P4/mmm", "property": "plasma frequency and Fermi velocity", "method": {"name": "r²SCAN", "program": "The DFT code and BoltzTraP2 26.3.1", "known_error": "In our tests on 28 metals, its plasma frequencies missed the measured ones by 13% in the median and were mostly too high, most of all in the magnets Fe and FeSn, at 1.7 and 2.6 times the measured."}, "notes": ["BoltzTraP2 interpolated the bands from 484 irreducible k-points. The sums over the Fermi surface are at 300 K, without spin–orbit coupling. The plasma frequency is Drude's, unscreened. All electrons are taken to have one mean free path λ, which isn't calculated. Correlations that make electrons heavier are left out."], "structure": {"cell": {"a": 3.211, "c": 9.794}, "sites": [["Hf", "1a", 0, 0, 0], ["Hf", "2g", 0, 0, 0.3324], ["Ru", "2h", 0.5, 0.5, 0.1672], ["Cu", "1d", 0.5, 0.5, 0.5]], "relaxed_in": "r²SCAN", "starting_structure": "a calculated one from the Alexandria database"}, "values": {"plasma_frequency_eV": 4.07, "rms_fermi_velocity_1e5_m_per_s": 4.72, "resistivity_times_mean_free_path_1e-16_ohm_m2": 15.3, "lowest_plasma_frequency_eV": 3.47, "highest_plasma_frequency_eV": 4.35, "resistivity_times_mean_free_path_along_best_axis_1e-16_ohm_m2": 13.7, "resistivity_times_mean_free_path_along_worst_axis_1e-16_ohm_m2": 19.8}, "ground_state": {"method": "r²SCAN", "program": "dft", "energy_above_hull_meV_per_atom": 34, "magnetic_order": "none"}, "notes_on_the_results": {"notes": ["The plasma frequency is 4.35 eV in the ab plane and 3.47 along c, with a root mean square of 4.07. On their own k-mesh, these sums have 0.48 states per eV and atom at the Fermi level.", "The resistivity times λ is 13.7 × 10⁻¹⁶ Ω m² in the ab plane and 19.8 along c, with a harmonic mean of 15.3."]}, "run_times": {"this_property": ["r²SCAN single point with band energies, 4 runs (6 atoms, 432 k-points): from 16 s (bands at 84 k-points) to 32 s (bands at 320 k-points) on 4 vCPUs (AMD EPYC), summing to 95 s.", "r²SCAN single point with band energies (6 atoms, 432 k-points, bands at 484 k-points): 13 s on 16 vCPUs (AMD EPYC).", "BoltzTraP2, band interpolation and Boltzmann transport, 3 runs (6 atoms, 7 bands): from 5 s (84 irreducible k-points) to 8 s (484 irreducible k-points) on 4 vCPUs (AMD EPYC), summing to 18 s.", "Together these used 11 vCPU-minutes."]}}